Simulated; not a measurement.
{"formula": "CsGaSe3", "space_group": "P2_1/c", "property": "point defect", "of": {"defect": "Br on Se's site", "site": ["Se", "4e", 0.5025, 0.6702, 0.6908]}, "method": {"name": "DD-RSH-CAM supercell at one k-point, with the atoms held where r²SCAN+rVV10 left them after a search in PBEsol, and corrected for its size", "program": "VASP 6.6.1, with our DFT code for the band gap and the permittivities, and pydefect 0.10.1 for the correction", "known_error": "Seventeen donors' levels were 0.19 eV from measured ones on average, but the six deeper than 0.1 eV were 0.4 off and the worst 1.7."}, "notes": ["Charges from +1 to −1 were calculated, in a supercell of 60 atoms whose images lie 11.4 Å apart. There, at one mean-value k-point, away from Γ, VASP relaxed 14 defect structures with PBEsol, and then, with r²SCAN+rVV10, the best at each charge that the defect held. A relaxation stops, often at its first step in the second functional, once it is predicted to gain under 4 meV more in the first or 8 meV in the second, and that gain is counted. One that runs out of steps may have up to 50 meV left. The size correction (after Kumagai and Oba) uses a static permittivity of 6.8 to 10.6 by axis. Of three sites it is on the one that is lowest at a charge of +1, by 0.03 and 0.76 eV in PBEsol. Its other charges were started only there, and on another site its levels may differ.", "Only the nearest neighbours are listed, so longer bonds may be left out.", "The remaining notes are on the crystal's structure and ground state.", "The gap in r²SCAN+rVV10 is typically 20 to 30% too narrow, by our tests."], "structure": {"cell": {"a": 7.633, "b": 12.934, "c": 6.677, "beta": 105.87}, "sites": [["Cs", "4e", 0.2432, 0.0803, 0.2081], ["Ga", "4e", 0.321, 0.7268, 0.3588], ["Se", "4e", 0.0508, 0.6757, 0.8632], ["Se", "4e", 0.2112, 0.5747, 0.153], ["Se", "4e", 0.5025, 0.6702, 0.6908]], "relaxed_in": "r²SCAN+rVV10", "starting_structure": "a measured one from the Crystallography Open Database"}, "values": {"host_band_gap_eV": 3.54, "stable_charges": [1, -1], "transition_levels": [{"charges": "+1/-1", "above_valence_band_eV": 1.72, "below_conduction_band_eV": 1.83}]}, "ground_state": {"method": "r²SCAN+rVV10", "program": "our DFT code", "energy_above_hull_meV_per_atom": 5, "magnetic_order": "none"}, "notes_on_the_results": {"notes": ["VASP then ran DD-RSH-CAM on three of the defect's structures and on the perfect cell, with the atoms held. Those are the states that were stable in r²SCAN or might become so, and the hybrid hasn't tested any other charge. The valence-band top is the perfect cell's highest level, moved by r²SCAN's step from its k-point to the true top, and the gap of 3.5 eV is DD-RSH-CAM's by our DFT code. DD-RSH-CAM's share of exact exchange falls from 100% at short range to 22% at long range, which is the inverse of the crystal's electronic permittivity, and is half way between at 0.4 Å.", "As the Fermi level rises through the gap, the defect's charge goes from +1 to −1. (+1/−1) lies 1.72 eV above the valence-band top and 1.83 eV below the conduction-band bottom. It takes more than one electron at once (negative U), and there the charge 0 lies 0.16 eV higher.", "Counting from the valence-band top, the study from r²SCAN+rVV10's energies, in HSE06's gap of 2.7 eV, has (+1/−1) at 1.16 eV. That puts (+1/−1) 1.57 eV below HSE06's conduction-band bottom.", "At a charge of +1, it has 2 Ga at 2.52 to 2.59 Å, where Se had 2 Ga at 2.40 Å. At a charge of −1, it has 1 Ga at 2.41 Å, where Se had 2 Ga at 2.40 Å (of which 1 Ga is now 3.99 Å away), and lies 0.6 Å off the site, and one Se atom has moved 1.1 Å towards the defect's site."]}, "run_times": {"this_property": ["Our DFT code, r²SCAN DFPT permittivity and Born charges with their ground state (20 atoms, 32 k-points, further k-points of its own for the field's response): 17 min on 4 vCPUs (AMD EPYC 7R43).", "Our DFT code, RPA@r²SCAN dielectric matrix at one q-point with its ground state (20 atoms, 2 k-points, 2,645 empty bands, 100 eV screening cutoff): 4.7 min on 16 vCPUs (Intel Xeon).", "Our DFT code, DD-RSH-CAM single point (20 atoms, 18 k-points): 3.5 min on 32 vCPUs (Intel Xeon).", "Our DFT code, DD-RSH-CAM's screened stand-in single point with band energies (20 atoms, 18 k-points, bands at 3 k-points): 4.8 min on 32 vCPUs (Intel Xeon).", "Our DFT code, r²SCAN single point (20 atoms, 20 k-points): 20 s on 4 vCPUs (AMD EPYC).", "Our DFT code, r²SCAN single point (20 atoms, 60 k-points): 9 s on 16 vCPUs (AMD EPYC).", "Our DFT code, r²SCAN single point with band energies, 4 runs (20 atoms): from 15 s (20 k-points, bands at 27 k-points) to 37 s (40 k-points, bands at 4 k-points) on 16 vCPUs, summing to 91 s.", "Our DFT code, HSE06 single point with band energies (20 atoms, 18 k-points, bands at 3 k-points): 3.3 min on 32 vCPUs (Intel Xeon).", "Our DFT code, r²SCAN DFPT Γ-point phonons, permittivity and Born charges with their ground state (20 atoms, 32 k-points, further k-points of its own for the field's response): 3.2 min on 16 vCPUs (Intel Xeon).", "pydefect, finite-size charge corrections, 15 runs: 2 to 4 s each on 4 vCPUs, summing to 40 s.", "Its runs, timed or not, include those on the perfect crystal, and the semilocal search for the defect's structures."]}}